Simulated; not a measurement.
{"property": "migration barrier of a dopant or an impurity", "host": "YF3", "host_structure": "orthorhombic", "guest": "W", "defect": "interstitial W", "charge": 2, "unpaired_electrons": 2, "choice_of_charge": "A rough first look in r²SCAN tried the charges +6, +5, +4, +3 and +2. This one was taken as the lowest of those over part of the gap. It needn't be the stable one at a given Fermi level.", "definition": "The highest point of the lowest path that was found on which the guest can travel without end in at least one direction, counted from the defect's lowest form (a form is a relaxed local minimum), at a fixed charge and spin. As for diffusion in equilibrium, the path needn't pass through that form, though a guest that starts there has to get out of it first. The guest may take a host atom's site while that atom stays beside it (within 3.3 Å for the lowest form, unless the path has a lower one, and about 4.6 Å on the way, or 0.3 Å more in the larger cell). It leaves out the energy to form the defect, and any trapping at others.", "method": "Plane-wave PAW DFT in our DFT code, on the host's r²SCAN lattice, with the supercell fixed and all atoms free. Forms were relaxed from many starts and joined by climbing-image elastic bands, in r²SCAN at 420 eV, in 64 sites with one mean-value k-point. The search then went on from its low forms and hops in 256 sites with the Γ point. In all it took 193 relaxations and 149 bands in r²SCAN. r²SCAN's barrier is from single points on the deciding structures, at 520 eV with one mean-value k-point. HSE06's adds to each of those the change from r²SCAN to HSE06 in the 64-site cell, where both relaxed the forms and the bands. HSE06 had no search of its own. The number of unpaired electrons was held, and a path on which it changes could be lower. A charged cell has a uniform background, and no correction, which would nearly cancel in a barrier. There is no zero-point, thermal, spin–orbit or added dispersion term.", "known_errors": "Against measured barriers of interstitials, r²SCAN missed 13 in covalent semiconductors, mostly silicon, by 0.11 eV on average (at worst 0.75 too low); 5 of H, Li and He in TiO₂, SnO₂ and In₂O₃ by 0.42 eV on average (at worst 1.15 too low); and 10 loosely measured ones, most in nitrides, by 0.43 eV on average (at worst 1.15 too low). HSE06 did about as well. None was of a halogen or in HfO₂, ZrO₂ or Al₂O₃, and a measured barrier can include trapping or be along a harder direction. The search can miss a lower form or path. A second one, with other random starts and twice the effort, moved 3 of 97 barriers by over 0.1 eV. VASP, on the same structures, came within 0.02 eV of 18 r²SCAN barriers of closed-shell defects in hosts with a gap, on average, and 0.11 at worst.", "migration_barrier_eV": {"r2SCAN": 1.79, "HSE06": 1.81}, "r2SCAN_barrier_is_for_travel": "along [0 1 0]", "directions": {"about": "These are r²SCAN's as relaxed, and those by extent count from form A. Directions and planes are in the conventional cell, and stand for their equivalents, which together may span more dimensions than one path does. All but the lowest had a lighter search, and so are upper bounds.", "r2SCAN_barriers_by_extent_of_travel_eV": {"along [0 1 0]": 1.79, "in all three dimensions": 2.21}}, "path": {"about": "Structures and energies here are r²SCAN's as relaxed, before the final single points, and energies count from form A. A letter stands for all of a form's copies by symmetry, and a hop may be taken either way. Up to five of the lowest forms are listed, with those on the path. Other atoms than those named may lie well off their sites.", "forms": {"A": {"r2SCAN_energy_eV": 0.0, "is": "W between the sites. Nearest to the guest are 6 F at 2.03 to 2.11 Å."}, "B": {"r2SCAN_energy_eV": 1.15, "is": "W between the sites. Nearest to the guest are 6 F at 2.03 to 2.19 Å."}, "C": {"r2SCAN_energy_eV": 1.23, "is": "W between the sites. Nearest to the guest are 6 F at 2.01 to 2.19 Å."}, "D": {"r2SCAN_energy_eV": 1.37, "is": "W between the sites. Nearest to the guest are 6 F at 2.00 to 2.19 Å."}, "E": {"r2SCAN_energy_eV": 1.38, "is": "W between the sites. Nearest to the guest are 6 F at 1.95 to 2.10 Å."}}, "hops": [{"hop": 1, "between": ["A", "D"], "largest_moves": "W by 1.6 Å", "r2SCAN_energies_along_it_eV": [0.0, 0.53, 1.27, 1.51, 1.56, 1.79, 1.69, 1.37], "is_the_highest": true, "its_moments_or_occupations_change_on_the_way": true}, {"hop": 2, "between": ["E", "D"], "largest_moves": "Y by 1.0 Å and W by 0.9 Å", "r2SCAN_energies_along_it_eV": [1.38, 1.47, 1.48, 1.45, 1.72, 1.37]}, {"hop": 3, "between": ["E", "E"], "largest_moves": "Y by 1.1 Å", "r2SCAN_energies_along_it_eV": [1.38, 1.44, 1.49, 1.45, 1.38]}], "a_sequence_of_hops_that_repeats": [1, 2, 3, 2, 1], "at_the_highest_saddle": "Nearest to the guest are 5 F at 1.98 to 2.15 Å."}, "r2SCAN_as_relaxed_by_sites_in_the_supercell_eV": {"64": 1.9, "256": 1.78, "64, for the larger cell's form and saddle": 1.89}, "structures": {"about": "The cells are the host's r²SCAN ones. The atoms are those within 4.5 Å of the guest, in Å from it, as r²SCAN relaxed them. The saddle needn't lie beside the lowest form.", "space_group": "Pnma (62)", "conventional_cell_ang": [[6.374, 0.0, 0.0], [0.0, 6.862, 0.0], [0.0, 0.0, 4.377]], "supercell_ang": [[12.748, 0.0, -8.754], [-12.748, 0.0, -8.754], [0.0, 13.723, 8.754]], "lowest_form": ["W 0.00 0.00 0.00", "F -0.45 -1.85 -0.73", "F 0.44 1.85 0.73", "F 1.16 0.32 -1.69", "F -1.16 -0.32 1.69", "F 2.03 -0.26 0.52", "F -2.03 0.26 -0.52", "Y -0.97 1.77 -2.24", "Y 0.97 -1.77 2.24", "F 1.00 0.44 2.82", "F -1.01 -0.44 -2.83", "Y 2.53 1.91 -0.37", "Y -2.53 -1.91 0.37", "Y -0.83 1.85 2.71", "Y 0.83 -1.85 -2.71", "F -0.95 -2.91 1.65", "F 0.95 2.91 -1.65", "F 2.06 -2.87 0.54", "F -2.06 2.87 -0.54", "F 2.98 -1.73 -1.84", "F -2.98 1.73 1.84", "F 3.35 1.75 1.75", "F -3.35 -1.75 -1.75", "F 4.23 0.45 -0.55", "F -4.23 -0.45 0.55", "F 1.10 3.06 2.82", "F -1.10 -3.06 -2.82", "F 1.04 -3.86 -1.70", "F -1.04 3.86 1.70", "F 3.14 -1.66 2.54", "F -3.14 1.66 -2.54", "Y 4.02 -1.71 0.22", "Y -4.02 1.71 -0.22", "F 0.20 1.71 -4.09", "F -0.20 -1.71 4.09", "F -2.14 0.44 3.91", "F 2.14 -0.44 -3.91"], "highest_saddle": ["W 0.00 0.00 0.00", "F -1.77 -0.74 -0.46", "F 1.31 1.19 0.95", "F 1.69 -0.33 -1.18", "F -1.04 1.82 -0.31", "F 0.41 -2.11 -0.06", "F -0.43 -1.44 2.20", "F -1.93 0.69 1.71", "Y -0.35 1.12 -2.48", "F -0.27 -1.23 -2.52", "Y -0.06 0.95 2.96", "F 1.68 2.16 -1.54", "F 2.87 -1.18 0.84", "Y -1.80 -2.72 0.72", "Y 3.25 1.03 -0.11", "Y -3.39 0.87 -0.01", "F -2.53 0.97 -2.29", "F 1.78 -0.36 3.06", "F -0.30 3.03 1.93", "Y 1.57 -2.54 -2.27", "Y 1.60 -2.51 2.32", "F -3.62 -1.30 0.87", "F -0.40 3.28 -2.39", "F -2.67 -2.70 -1.50", "F 1.04 0.90 -4.03", "F 1.82 2.26 3.11", "F -0.23 -3.86 1.86", "F 2.93 3.11 0.74", "F 0.62 4.35 -0.11", "F -1.48 -0.32 4.19", "F -0.33 -3.77 -2.40"]}, "warnings_in_any_run_including_those_set_aside": {"cutoff_below_recommended": "The cutoff of 420 eV is below the recommended 500 eV.", "changed_orbitals": "An atom's p, d or f electrons moved to other orbitals or atoms between two SCF runs.", "changed_spin": "The magnetic moment of an atom or the cell changed by 0.5 Bohr magnetons between two SCF runs.", "neb_electronic_states": "The barrier may be based on energies from two different electronic states.", "barrier_in_doubt": "The path is highest at an end point, so it has no barrier, to the accuracy of force_tolerance.", "neb_end_point": "The last end point is at least 1.144 eV higher than another geometry on the same side of the energy maximum, so the barrier from this end point is underestimated."}, "run_times": ["a first look at one charge, with several r²SCAN relaxations side by side, in our DFT code (65 atoms): 264 s on 16 vCPUs (AMD EPYC).", "a stretch of the search, which is many r²SCAN relaxations and elastic bands, in our DFT code, 8 runs (65 to 257 atoms): 746 to 7,027 s each on 16 vCPUs (AMD EPYC).", "r²SCAN single point, in our DFT code, 4 runs (65 atoms): 9 to 15 s each on 16 vCPUs (AMD EPYC).", "r²SCAN single point, at the higher cutoff and on the finer mesh, in our DFT code, 3 runs (257 atoms): 196 to 218 s each on 16 vCPUs (AMD EPYC).", "relaxations in r²SCAN and then in HSE06, in our DFT code (65 atoms): 122 s on 16 vCPUs (AMD EPYC).", "elastic bands in r²SCAN and then in HSE06, with their ends' relaxations, in our DFT code, 2 runs (65 atoms): 776 to 945 s each on 16 vCPUs (AMD EPYC).", "HSE06 single point, in our DFT code (65 atoms): 88 s on 16 vCPUs (AMD EPYC)."]}